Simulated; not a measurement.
{"formula": "Zr5In2C3", "space_group": "R-3m", "property": "plasma frequency and Fermi velocity", "method": {"name": "r²SCAN", "program": "The DFT code and BoltzTraP2 26.3.1", "known_error": "In our tests on 28 metals, its plasma frequencies missed the measured ones by 13% in the median and were mostly too high, most of all in the magnets Fe and FeSn, at 1.7 and 2.6 times the measured."}, "notes": ["BoltzTraP2 interpolated the bands from 132 irreducible k-points. The sums over the Fermi surface are at 300 K, without spin–orbit coupling. The plasma frequency is Drude's, unscreened. All electrons are taken to have one mean free path λ, which isn't calculated. Correlations that make electrons heavier are left out."], "values": {"plasma_frequency_eV": 3.46, "rms_fermi_velocity_1e5_m_per_s": 5.71, "resistivity_times_mean_free_path_1e-16_ohm_m2": 24.4, "lowest_plasma_frequency_eV": 1.35, "highest_plasma_frequency_eV": 4.13, "resistivity_times_mean_free_path_along_best_axis_1e-16_ohm_m2": 17.4, "resistivity_times_mean_free_path_along_worst_axis_1e-16_ohm_m2": 126}, "structure": {"cell": {"a": 3.364, "c": 53.093}, "sites": [["Zr", "3a", 0, 0, 0], ["Zr", "6c", 0, 0, 0.1901], ["Zr", "6c", 0, 0, 0.2849], ["In", "6c", 0, 0, 0.096], ["C", "3b", 0, 0, 0.5], ["C", "6c", 0, 0, 0.36]], "relaxed_in": "r²SCAN", "starting_structure": "a calculated one, made by putting other elements into a structure from the Materials Project or the Crystallography Open Database and relaxing it with the learned potential PET-OMat"}, "ground_state": {"method": "r²SCAN", "program": "dft", "energy_above_hull_meV_per_atom": 0, "magnetic_order": "none"}, "notes_on_the_results": {"notes": ["The plasma frequency is 4.13 eV in the ab plane and 1.35 along c, with a root mean square of 3.46. On their own k-mesh, these sums have 0.24 states per eV and atom at the Fermi level.", "The resistivity times λ is 17.4 × 10⁻¹⁶ Ω m² in the ab plane and 126 along c, with a harmonic mean of 24.4."]}, "run_times": {"this_property": ["r²SCAN single point with band energies (10 atoms, 361 k-points, bands at 52 k-points): 17 s on 4 vCPUs (AMD EPYC).", "r²SCAN single point with band energies, 2 runs (10 atoms, 361 k-points): 10 s (bands at 132 k-points) and 18 s (bands at 320 k-points) on 16 vCPUs (AMD EPYC).", "BoltzTraP2, band interpolation and Boltzmann transport, 2 runs (10 atoms, 5 bands): 5 s (132 irreducible k-points) and 6 s (52 irreducible k-points) on 4 vCPUs (AMD EPYC).", "Together these used 9.3 vCPU-minutes."]}}